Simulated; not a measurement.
{"subject": "A step of wet etching: the Si–N bond of Si(OH)₂F–NHSiH₃, attacked in water by water, with 3 further water molecules", "context": "The cluster is a free molecule that stands for one site of silicon nitride, with no lattice to hold it. The etchant is met in rinses and every aqueous bath. Clusters and etchants are crossed systematically, so this needn't be a workable etch, and one step's rate isn't a film's etch rate.", "cluster_smiles": "O[Si:1](O)(F)[NH:2][SiH3]", "etchant_smiles": "[OH2:3]", "numbered_atoms": "1 is the centre, 2 leaves it, and 3 or an atom like it attacks. Protons on N, O, S and halogens are free to move, so the names are of the starting forms.", "total_charge": 0, "method": {"search": "A learned potential (OrbMol-v2), with a correction for the solvent that we fitted to DFT, searched at random for the complexes, intermediates and saddles, with protons passing directly or by way of the other molecules. It kept only paths on which the named etchant breaks the named bond, though a water may bind the centre too, and which leave the cluster's other bonds whole. So an attack by another of the molecules, on another bond or on a capping group may be faster. Most of that search ran on a quicker network that we taught to copy the potential, which then refined the lowest. All structures are closed shells, so no path by way of radicals, or of the solid's own electrons and holes, was searched.", "structures_and_vibrations": "B3LYP-D4 in PySCF, in a C-PCM continuum of water with SMD's radii (but at least 2 Å for metals), then converged the lowest candidates, followed each saddle downhill to both its ends by relaxations in short steps, and gave the vibrations, by differences of its forces. Its basis is def2-SVP on H to F, and def2-TZVP on heavier atoms without the main groups' f functions, with diffuse functions on N, chalcogens and halogens. Every structure, vibration and energy here is from DFT or beyond. ", "energies": "Final energies are single points by PySCF, in the def2-TZVPD basis with density fitting, in SMD's continuum of water at 25 °C, with SMD18's radii for Br and I and at least 2 Å for each metal. Elements past Kr have def2's scalar-relativistic core potentials, and there is no other relativity, no spin–orbit coupling and no counterpoise correction. The second continuum is C-PCM, with 1.2 times the van der Waals radii (1.32 Å for H, and at least 2.4 Å for metals) and no surface tensions. The values in a vacuum are on the same structures. There most ions with two or more negative charges don't bind their last electrons, which only the basis holds in. CCSD(T) is a composite estimate of its basis limit in a vacuum, with ωB97M-V's solvation energy added: Hartree–Fock in quadruple zeta, MP2's correlation extrapolated from triple and quadruple zeta (both by PySCF), and Psi4's DLPNO-CCSD(T) less its local MP2 in triple zeta, with its normal cut-offs, but for a tight one on pairs and looser ones on triples. The bases are jun-cc-pV(n+d)Z for H, B to F and Al to Cl, cc-pwCVnZ for the d block, and aug-cc-pwCVnZ less its highest diffuse shell for the heavier p block, with core potentials from Cu on. The d block's outer cores and the heavier p block's d shells are correlated, and other cores are frozen. On 14 small reactions of ours, the local approximation was 0.014 eV (0.6% of their mean size) from canonical CCSD(T) on average, and at most 0.04 eV (3%), and bound every complex a little too weakly.", "charges_and_bond_orders": "Charges, Wiberg's bond orders (both in intrinsic atomic orbitals) and frontier levels are ωB97M-V's in SMD. Atoms are numbered by their lines in that point's own structure, and angles are in degrees.", "free_energies": "A free energy adds to each method's energy the zero-point and thermal terms of a rigid rotor and harmonic oscillator, with Grimme's free-rotor entropy for soft modes, at 1 mol/L. Each state is the lowest arrangement that was found for it, with no symmetry number or entropy of conformers, so values are for one bond. Changes of conformer and of hydrogen bonds, the moves of protons away from an intermediate's centre or within the reactants' and products' complexes, and a metal's uptake of water are all taken to be fast.", "barriers_and_rates": "The barrier is the largest rise in free energy along the path, from the separate reactants, their complex, or any intermediate that is reached before that rise's top. B3LYP-D4, with estimated thermal terms, judges which minima off the path are so reached. But where such a minimum seemed deep enough to raise the barrier, and its way in lay within about 30 kJ/mol of that top, ωB97M-V at 25 °C settles it for all methods. Every method's barrier is along the path that is lowest by ωB97M-V, which needn't be its own lowest. Rates are Eyring's, with no tunnelling or recrossing. The continuum is that of pure water at 25 °C at every temperature, which is a rough stand-in for a hot or concentrated bath, and its own entropy is counted in the energy. Bringing molecules together costs a gas's entropy here, so a barrier from the separate reactants probably grows too fast with temperature, by roughly 15 kJ/mol in 100 K, and these rates give no reliable activation energy."}, "known_errors": "These calculations missed their check against measurements, in every method. On 31 measured rates of molecules in water, ωB97M-V's barriers are 13 kJ/mol (17%) off on average, which is over a hundredfold in rate. It orders 49 of 53 clearly different pairs of molecules' rates rightly, but its differences are about as far off as the measured ones are large. Against 19 etch rates of Si, Ge and their compounds, each taken as one site's barrier, it's 27 kJ/mol (30%) off, and orders only 16 of 21 clear pairs rightly, so it doesn't predict selectivities. Its 22 activation energies are 30 kJ/mol (51%) too low on average. No molecule tested an oxidation, fluoride's attack on Si, or any bond of Si or Ge but Si–O, and nothing tested HfO₂, ZrO₂, a low-k film or any III–V compound but AlN. For Si–N bonds, ωB97M-V's barriers are 38 kJ/mol (40%) too low on average against six etch rates of silicon nitride, and they wrongly make it faster than silica in dilute HF. In our own tests, three new searches in place of the one, with an earlier and less thorough way of following them up, moved 102 barriers by 4 kJ/mol (6%) on average, 13 of them by over 10, and by at most 26. Converging and vibrating the structures again in a triple-zeta basis on every atom moved 21 smaller cases' barriers by 1.2 kJ/mol (1.4%) on average, and by at most 4. The forces leave out the grid's response. Adding it, on a finer grid, moved 34 structures' free energies by 0.3 kJ/mol on average (0.4% of a typical barrier), and by at most 3.", "separate_reactants": {"about": "The zero of every level is the cluster alone at 1 mol/L, and the etchant together with its waters at 13.8 mol/L, which is pure water's 55.3 shared among such clusters, each in the continuum.", "cluster": {"centre": "Si2", "centre's_charge": 1.97, "centre's_neighbours": [{"atoms": "Si2–N5", "group": "NH(Si), which leaves", "length_ang": 1.689, "bond_order": 0.81, "charge": -1.22, "hydrogen_bonds_accepted": 0}, {"atoms": "Si2–O1", "group": "OH", "length_ang": 1.632, "bond_order": 0.77, "charge": -0.91, "hydrogen_bonds_accepted": 0, "angle_from_the_leaving_atom": 114}, {"atoms": "Si2–O3", "group": "OH", "length_ang": 1.63, "bond_order": 0.76, "charge": -0.91, "hydrogen_bonds_accepted": 0, "angle_from_the_leaving_atom": 106}, {"atoms": "Si2–F4", "group": "F", "length_ang": 1.616, "bond_order": 0.61, "charge": -0.59, "hydrogen_bonds_accepted": 0, "angle_from_the_leaving_atom": 113}], "highest_filled_eV": -10.157, "lowest_empty_eV": 0.668}, "etchant_with_its_waters": {"molecules": "4 H₂O", "highest_filled_eV": -11.552}}, "mechanism": "associative: the centre takes a new group, and the bond breaks afterwards", "lowest_path_found": [{"point": "the reactants' complex", "molecules": "Si₂H₆NO₂F + 4 H₂O", "free_energy_at_25_C_kJ_per_mol": {"ωB97M-V": 11.5, "PBE0-D3(BJ)": 5.4, "r²SCAN-D4": 4.5, "LC-ωPBE-D3(BJ)": 12.7, "CCSD(T)": 14.4, "ωB97M-V in C-PCM": 12.8}, "energy_without_thermal_terms_by_ωB97M-V_kJ_per_mol": -43.5, "centre": "Si2", "centre's_charge": 1.95, "centre's_neighbours": [{"atoms": "Si2–N5", "group": "NH(Si), which leaves", "length_ang": 1.714, "bond_order": 0.76, "charge": -1.21, "hydrogen_bonds_accepted": 1}, {"atoms": "Si2–O1", "group": "OH", "length_ang": 1.623, "bond_order": 0.78, "charge": -0.94, "hydrogen_bonds_accepted": 0, "angle_from_the_leaving_atom": 110}, {"atoms": "Si2–O3", "group": "OH", "length_ang": 1.621, "bond_order": 0.8, "charge": -0.93, "hydrogen_bonds_accepted": 0, "angle_from_the_leaving_atom": 111}, {"atoms": "Si2–F4", "group": "F", "length_ang": 1.616, "bond_order": 0.61, "charge": -0.59, "hydrogen_bonds_accepted": 0, "angle_from_the_leaving_atom": 111}]}, {"point": "saddle 1", "what": "Between the two ends of its descents, Si2–O10 forms.", "unstable_mode_per_cm": "115i", "that_mode_mostly_changes": ["Si2–O10"], "free_energy_at_25_C_kJ_per_mol": {"ωB97M-V": 32.4, "PBE0-D3(BJ)": 38.4, "r²SCAN-D4": 31.9, "LC-ωPBE-D3(BJ)": 38.1, "CCSD(T)": 36.3, "ωB97M-V in C-PCM": 38.2}, "energy_without_thermal_terms_by_ωB97M-V_kJ_per_mol": -21.2, "centre": "Si2", "centre's_charge": 1.9, "centre's_neighbours": [{"atoms": "Si2–N5", "group": "NH(Si), which leaves", "length_ang": 1.714, "bond_order": 0.76, "charge": -1.2, "hydrogen_bonds_accepted": 0}, {"atoms": "Si2–O1", "group": "OH", "length_ang": 1.654, "bond_order": 0.73, "charge": -0.92, "hydrogen_bonds_accepted": 0, "angle_from_the_leaving_atom": 120}, {"atoms": "Si2–O3", "group": "OH", "length_ang": 1.64, "bond_order": 0.76, "charge": -0.93, "hydrogen_bonds_accepted": 0, "angle_from_the_leaving_atom": 120}, {"atoms": "Si2–F4", "group": "F", "length_ang": 1.658, "bond_order": 0.53, "charge": -0.62, "hydrogen_bonds_accepted": 0, "angle_from_the_leaving_atom": 97}, {"atoms": "Si2–O10", "group": "OH₂", "length_ang": 2.288, "bond_order": 0.22, "charge": -0.76, "hydrogen_bonds_accepted": 0, "angle_from_the_leaving_atom": 83}]}, {"point": "intermediate 1", "what": "an adduct", "molecules": "Si₂H₈NO₃F + 3 H₂O", "free_energy_at_25_C_kJ_per_mol": {"ωB97M-V": 27.0, "PBE0-D3(BJ)": 28.7, "r²SCAN-D4": 22.8, "LC-ωPBE-D3(BJ)": 26.6, "CCSD(T)": 32.8, "ωB97M-V in C-PCM": 31.2}, "energy_without_thermal_terms_by_ωB97M-V_kJ_per_mol": -27.6, "centre": "Si2", "centre's_charge": 1.88, "centre's_neighbours": [{"atoms": "Si2–N5", "group": "NH(Si), which leaves", "length_ang": 1.723, "bond_order": 0.76, "charge": -1.2, "hydrogen_bonds_accepted": 0}, {"atoms": "Si2–O1", "group": "OH", "length_ang": 1.688, "bond_order": 0.67, "charge": -0.89, "hydrogen_bonds_accepted": 1, "angle_from_the_leaving_atom": 120}, {"atoms": "Si2–O3", "group": "OH", "length_ang": 1.671, "bond_order": 0.71, "charge": -0.92, "hydrogen_bonds_accepted": 0, "angle_from_the_leaving_atom": 124}, {"atoms": "Si2–F4", "group": "F", "length_ang": 1.72, "bond_order": 0.48, "charge": -0.64, "hydrogen_bonds_accepted": 0, "angle_from_the_leaving_atom": 92}, {"atoms": "Si2–O9", "group": "OH₂", "length_ang": 1.88, "bond_order": 0.41, "charge": -0.72, "hydrogen_bonds_accepted": 0, "angle_from_the_leaving_atom": 89}], "imaginary_modes_counted_as_real_per_cm": ["33i"]}, {"point": "saddle 2", "what": "Between the two ends of its descents, H21 moves from O9 to O8.", "unstable_mode_per_cm": "263i", "that_mode_mostly_changes": ["O9–H21", "O8–H21"], "free_energy_at_25_C_kJ_per_mol": {"ωB97M-V": 44.8, "PBE0-D3(BJ)": 39.9, "r²SCAN-D4": 31.0, "LC-ωPBE-D3(BJ)": 42.8, "CCSD(T)": 53.6, "ωB97M-V in C-PCM": 48.5}, "energy_without_thermal_terms_by_ωB97M-V_kJ_per_mol": -14.5, "note": "By ωB97M-V, with the thermal terms, it lies under a neighbouring minimum, and so is no barrier from that side.", "centre": "Si2", "centre's_charge": 1.87, "centre's_neighbours": [{"atoms": "Si2–N5", "group": "NH(Si), which leaves", "length_ang": 1.73, "bond_order": 0.76, "charge": -1.19, "hydrogen_bonds_accepted": 0}, {"atoms": "Si2–O1", "group": "OH", "length_ang": 1.695, "bond_order": 0.66, "charge": -0.88, "hydrogen_bonds_accepted": 1, "angle_from_the_leaving_atom": 121}, {"atoms": "Si2–O3", "group": "OH", "length_ang": 1.689, "bond_order": 0.67, "charge": -0.88, "hydrogen_bonds_accepted": 1, "angle_from_the_leaving_atom": 123}, {"atoms": "Si2–F4", "group": "F", "length_ang": 1.746, "bond_order": 0.46, "charge": -0.65, "hydrogen_bonds_accepted": 0, "angle_from_the_leaving_atom": 89}, {"atoms": "Si2–O9", "group": "OH", "length_ang": 1.804, "bond_order": 0.49, "charge": -0.81, "hydrogen_bonds_accepted": 1, "angle_from_the_leaving_atom": 93}], "other_changing_bonds": [{"atoms": "O8–H21", "length_ang": 1.143, "bond_order": 0.49}, {"atoms": "O9–H21", "length_ang": 1.287, "bond_order": 0.35}]}, {"point": "intermediate 2", "what": "an adduct", "molecules": "Si₂H₇NO₃F⁻ + H₃O⁺ + 2 H₂O", "free_energy_at_25_C_kJ_per_mol": {"ωB97M-V": 48.7, "PBE0-D3(BJ)": 43.9, "r²SCAN-D4": 35.0, "LC-ωPBE-D3(BJ)": 47.1, "CCSD(T)": 57.5, "ωB97M-V in C-PCM": 53.0}, "energy_without_thermal_terms_by_ωB97M-V_kJ_per_mol": -13.9, "centre": "Si2", "centre's_charge": 1.87, "centre's_neighbours": [{"atoms": "Si2–N5", "group": "NH(Si), which leaves", "length_ang": 1.732, "bond_order": 0.76, "charge": -1.19, "hydrogen_bonds_accepted": 0}, {"atoms": "Si2–O1", "group": "OH", "length_ang": 1.698, "bond_order": 0.66, "charge": -0.88, "hydrogen_bonds_accepted": 1, "angle_from_the_leaving_atom": 121}, {"atoms": "Si2–O3", "group": "OH", "length_ang": 1.692, "bond_order": 0.66, "charge": -0.88, "hydrogen_bonds_accepted": 1, "angle_from_the_leaving_atom": 123}, {"atoms": "Si2–F4", "group": "F", "length_ang": 1.753, "bond_order": 0.46, "charge": -0.65, "hydrogen_bonds_accepted": 0, "angle_from_the_leaving_atom": 89}, {"atoms": "Si2–O9", "group": "OH", "length_ang": 1.79, "bond_order": 0.51, "charge": -0.84, "hydrogen_bonds_accepted": 1, "angle_from_the_leaving_atom": 93}]}, {"point": "saddle 3", "what": "Between the two ends of its descents, H18 moves from O7 to N5.", "unstable_mode_per_cm": "661i", "that_mode_mostly_changes": ["N5–H18", "O7–H18"], "free_energy_at_25_C_kJ_per_mol": {"ωB97M-V": 59.4, "PBE0-D3(BJ)": 51.3, "r²SCAN-D4": 42.5, "LC-ωPBE-D3(BJ)": 54.5, "CCSD(T)": 69.9, "ωB97M-V in C-PCM": 65.4}, "energy_without_thermal_terms_by_ωB97M-V_kJ_per_mol": -1.3, "centre": "Si2", "centre's_charge": 1.88, "centre's_neighbours": [{"atoms": "Si2–N5", "group": "NH(Si), which leaves", "length_ang": 1.81, "bond_order": 0.6, "charge": -1.1, "hydrogen_bonds_accepted": 1}, {"atoms": "Si2–O1", "group": "OH", "length_ang": 1.691, "bond_order": 0.67, "charge": -0.88, "hydrogen_bonds_accepted": 1, "angle_from_the_leaving_atom": 117}, {"atoms": "Si2–O3", "group": "OH", "length_ang": 1.675, "bond_order": 0.72, "charge": -0.91, "hydrogen_bonds_accepted": 0, "angle_from_the_leaving_atom": 118}, {"atoms": "Si2–F4", "group": "F", "length_ang": 1.739, "bond_order": 0.46, "charge": -0.64, "hydrogen_bonds_accepted": 0, "angle_from_the_leaving_atom": 88}, {"atoms": "Si2–O9", "group": "OH", "length_ang": 1.754, "bond_order": 0.56, "charge": -0.91, "hydrogen_bonds_accepted": 1, "angle_from_the_leaving_atom": 93}], "other_changing_bonds": [{"atoms": "N5–H18", "length_ang": 1.391, "bond_order": 0.34}, {"atoms": "O7–H18", "length_ang": 1.153, "bond_order": 0.49}]}, {"point": "intermediate 3", "what": "an adduct", "molecules": "Si₂H₈NO₃F + 3 H₂O", "free_energy_at_25_C_kJ_per_mol": {"ωB97M-V": 0.4, "PBE0-D3(BJ)": 2.8, "r²SCAN-D4": -0.9, "LC-ωPBE-D3(BJ)": -1.3, "CCSD(T)": 4.2, "ωB97M-V in C-PCM": 5.9}, "energy_without_thermal_terms_by_ωB97M-V_kJ_per_mol": -62.6, "centre": "Si2", "centre's_charge": 1.91, "centre's_neighbours": [{"atoms": "Si2–N5", "group": "NH₂(Si), which leaves", "length_ang": 1.962, "bond_order": 0.42, "charge": -0.94, "hydrogen_bonds_accepted": 0}, {"atoms": "Si2–O1", "group": "OH", "length_ang": 1.675, "bond_order": 0.68, "charge": -0.88, "hydrogen_bonds_accepted": 1, "angle_from_the_leaving_atom": 88}, {"atoms": "Si2–O3", "group": "OH", "length_ang": 1.666, "bond_order": 0.71, "charge": -0.91, "hydrogen_bonds_accepted": 0, "angle_from_the_leaving_atom": 86}, {"atoms": "Si2–F4", "group": "F", "length_ang": 1.707, "bond_order": 0.52, "charge": -0.64, "hydrogen_bonds_accepted": 0, "angle_from_the_leaving_atom": 180}, {"atoms": "Si2–O9", "group": "OH", "length_ang": 1.674, "bond_order": 0.69, "charge": -0.89, "hydrogen_bonds_accepted": 1, "angle_from_the_leaving_atom": 87}]}, {"point": "saddle 4", "what": "Between the two ends of its descents, Si2–N5 breaks.", "unstable_mode_per_cm": "155i", "that_mode_mostly_changes": ["Si2–N5"], "free_energy_at_25_C_kJ_per_mol": {"ωB97M-V": 8.5, "PBE0-D3(BJ)": 14.6, "r²SCAN-D4": 6.6, "LC-ωPBE-D3(BJ)": 12.9, "CCSD(T)": 14.1, "ωB97M-V in C-PCM": 12.4}, "energy_without_thermal_terms_by_ωB97M-V_kJ_per_mol": -45.8, "centre": "Si2", "centre's_charge": 1.93, "centre's_neighbours": [{"atoms": "Si2–N5", "group": "NH₂(Si), which leaves", "length_ang": 2.409, "bond_order": 0.21, "charge": -0.97, "hydrogen_bonds_accepted": 0}, {"atoms": "Si2–O1", "group": "OH", "length_ang": 1.666, "bond_order": 0.69, "charge": -0.88, "hydrogen_bonds_accepted": 1, "angle_from_the_leaving_atom": 79}, {"atoms": "Si2–O3", "group": "OH", "length_ang": 1.632, "bond_order": 0.78, "charge": -0.93, "hydrogen_bonds_accepted": 0, "angle_from_the_leaving_atom": 85}, {"atoms": "Si2–F4", "group": "F", "length_ang": 1.658, "bond_order": 0.55, "charge": -0.63, "hydrogen_bonds_accepted": 0, "angle_from_the_leaving_atom": 176}, {"atoms": "Si2–O8", "group": "OH", "length_ang": 1.633, "bond_order": 0.77, "charge": -0.94, "hydrogen_bonds_accepted": 0, "angle_from_the_leaving_atom": 85}]}, {"point": "the products' complex", "molecules": "SiH₃O₃F + SiH₅N + 3 H₂O", "free_energy_at_25_C_kJ_per_mol": {"ωB97M-V": -19.4, "PBE0-D3(BJ)": -24.6, "r²SCAN-D4": -28.9, "LC-ωPBE-D3(BJ)": -18.9, "CCSD(T)": -17.7, "ωB97M-V in C-PCM": -13.0}, "energy_without_thermal_terms_by_ωB97M-V_kJ_per_mol": -68.8, "centre": "Si2", "centre's_charge": 1.99, "centre's_neighbours": [{"atoms": "Si2–N5", "group": "NH₂(Si), which leaves", "length_ang": 3.633, "bond_order": 0, "charge": -0.99, "hydrogen_bonds_accepted": 1}, {"atoms": "Si2–O1", "group": "OH", "length_ang": 1.621, "bond_order": 0.79, "charge": -0.95, "hydrogen_bonds_accepted": 0}, {"atoms": "Si2–O3", "group": "OH", "length_ang": 1.631, "bond_order": 0.75, "charge": -0.92, "hydrogen_bonds_accepted": 1}, {"atoms": "Si2–F4", "group": "F", "length_ang": 1.611, "bond_order": 0.62, "charge": -0.59, "hydrogen_bonds_accepted": 0}, {"atoms": "Si2–O9", "group": "OH", "length_ang": 1.619, "bond_order": 0.79, "charge": -0.94, "hydrogen_bonds_accepted": 0}]}], "barrier": {"at_25_C_kJ_per_mol": {"ωB97M-V": 59.4, "PBE0-D3(BJ)": 51.3, "r²SCAN-D4": 42.5, "LC-ωPBE-D3(BJ)": 54.5, "CCSD(T)": 69.9, "ωB97M-V in C-PCM": 65.4}, "range_over_the_methods_kJ_per_mol": 27.4, "that_range_as_percent_of_ωB97M-V's_barrier": 46, "by_ωB97M-V_it_runs": "from the separate reactants to saddle 3", "its_parts_by_ωB97M-V_kJ_per_mol": {"energy_in_a_vacuum": -3.5, "the_continuum": 2.1, "zero_point_energy": 8.8, "thermal_enthalpy": -6.8, "minus_T_times_entropy": 58.8}, "the_same_rise_by_the_structures'_B3LYP-D4_kJ_per_mol": 59.5}, "rates": [{"celsius": 25, "barrier_by_ωB97M-V_kJ_per_mol": 59.4, "log10_of_the_rate_per_second_in_pure_water": {"ωB97M-V": 2.4, "PBE0-D3(BJ)": 3.8, "r²SCAN-D4": 5.4, "LC-ωPBE-D3(BJ)": 3.2, "CCSD(T)": 0.5, "ωB97M-V in C-PCM": 1.3}}, {"celsius": 80, "barrier_by_ωB97M-V_kJ_per_mol": 70.4, "log10_of_the_rate_per_second_in_pure_water": {"ωB97M-V": 2.5, "PBE0-D3(BJ)": 3.7, "r²SCAN-D4": 5.0, "LC-ωPBE-D3(BJ)": 3.2, "CCSD(T)": 0.9, "ωB97M-V in C-PCM": 1.6}}, {"celsius": 160, "barrier_by_ωB97M-V_kJ_per_mol": 86.4, "log10_of_the_rate_per_second_in_pure_water": {"ωB97M-V": 2.5, "PBE0-D3(BJ)": 3.5, "r²SCAN-D4": 4.6, "LC-ωPBE-D3(BJ)": 3.1, "CCSD(T)": 1.3, "ωB97M-V in C-PCM": 1.8}}], "net_reaction": {"about": "That bond's reaction with the neutral reagent, between separate molecules in the continuum with no explicit water, each at 1 mol/L but for water, which is pure. Against eight measured equilibria, ωB97M-V's net reactions are 28 kJ/mol (109%) too favourable for the four in which HF replaces a borate's OH, and 6 (47%) off on average for the rest.", "smiles": "O + O[Si](O)(F)N[SiH3] >> N[SiH3] + O[Si](O)(O)F", "free_energy_at_25_C_kJ_per_mol": {"ωB97M-V": -35.7, "PBE0-D3(BJ)": -33.5, "r²SCAN-D4": -38.8, "LC-ωPBE-D3(BJ)": -32.1, "CCSD(T)": -34.9, "ωB97M-V in C-PCM": -40.0}, "energy_without_thermal_terms_by_ωB97M-V_kJ_per_mol": -18.3}, "other_saddles_or_held_points": {"about": "These are the structures' own B3LYP-D4 energies, with no thermal terms, above the reactants' complex. None is on the paths above.", "list": [{"between": ["intermediate 3", "intermediate 1"], "is_a_saddle": true, "energy_kJ_per_mol": 60.7, "changing_bonds_ang": ["N–H 1.45", "O–H 1.11", "O–H 1.06", "O–H 1.47"]}, {"between": ["the reactants' complex", "intermediate 3"], "is_a_saddle": true, "energy_kJ_per_mol": 73.8, "changing_bonds_ang": ["Si–O 1.82", "N–H 1.70", "O–H 1.60", "O–H 1.27", "O–H 1.16", "O–H 1.03"]}]}, "starts_in_the_search": 10767, "series": ["Si–NHSiH₃, with OH or F on the centre, in which what changes is the number of F groups on the centre", "Si(OH)₂F–NHSiH₃ with each etchant"], "structures_ang": {"the separate cluster": ["O 1.959 0.740 -1.423", "Si 1.057 0.473 -0.090", "O 0.198 1.749 0.450", "F 2.207 0.160 1.001", "N -0.049 -0.793 -0.254", "Si -1.603 -1.010 0.503", "H 1.513 0.942 -2.260", "H 0.645 2.540 0.787", "H 0.229 -1.545 -0.888", "H -1.541 -0.565 1.915", "H -2.675 -0.238 -0.178", "H -1.939 -2.452 0.436"], "the reactants' complex": ["O -0.007 1.940 -0.478", "Si 0.989 1.478 0.717", "O 0.285 1.017 2.102", "F 1.756 2.842 1.121", "N 2.093 0.295 0.153", "Si 2.938 0.234 -1.376", "O 0.016 -1.950 -0.222", "O -1.457 -1.016 1.952", "O -1.411 -0.070 -1.586", "O -3.362 0.074 0.359", "H -0.533 1.244 -0.956", "H -0.354 0.253 2.100", "H 2.583 -0.196 0.908", "H 2.000 0.661 -2.438", "H 4.133 1.116 -1.408", "H 3.379 -1.162 -1.610", "H -0.502 -1.814 0.603", "H 0.799 -1.378 -0.094", "H -1.787 -1.434 2.761", "H -2.251 -0.662 1.470", "H -0.907 -0.853 -1.243", "H -1.471 -0.175 -2.548", "H -4.133 -0.479 0.161", "H -2.799 0.033 -0.449"], "saddle 1": ["O 2.741 0.449 0.098", "Si 1.227 1.059 -0.172", "O 0.307 1.327 1.159", "F 1.727 2.629 -0.359", "N 0.496 0.897 -1.713", "Si 0.316 2.126 -2.918", "O 0.821 -1.870 2.658", "O -2.103 -1.444 -0.235", "O -1.504 -0.453 2.273", "O 0.648 -1.146 0.018", "H 2.815 -0.514 0.142", "H -0.303 0.647 1.522", "H 0.147 -0.021 -1.982", "H 1.615 2.629 -3.438", "H -0.442 3.302 -2.418", "H -0.437 1.523 -4.047", "H 0.685 -2.807 2.865", "H -0.064 -1.452 2.755", "H -2.495 -2.318 -0.392", "H -2.542 -0.851 -0.866", "H -1.919 -0.828 1.464", "H -2.224 -0.085 2.807", "H -0.309 -1.305 -0.152", "H 0.797 -1.493 0.932"], "intermediate 1": ["O 0.997 -0.906 -0.827", "Si 0.199 -0.872 0.660", "O 1.161 -1.078 2.011", "F -0.188 -2.545 0.565", "N -1.467 -0.443 0.736", "Si -2.822 -1.505 0.595", "O 3.234 1.515 0.875", "O 0.214 0.762 -2.868", "O 0.653 0.947 0.796", "O -0.356 2.596 -0.963", "H 1.033 -1.793 -1.215", "H 1.237 -2.000 2.293", "H -1.700 0.538 0.879", "H -2.841 -2.255 -0.688", "H -2.915 -2.502 1.694", "H -4.043 -0.657 0.648", "H 3.715 1.000 0.208", "H 3.635 1.256 1.720", "H 0.489 0.114 -2.175", "H -0.258 2.012 -1.760", "H 0.241 1.597 0.139", "H 1.635 1.148 0.838", "H -1.311 2.722 -0.849", "H -0.542 0.350 -3.314"], "saddle 2": ["O -1.202 1.011 0.408", "Si -0.269 -0.387 0.622", "O -0.087 -1.388 -0.726", "F -1.699 -1.270 1.095", "N 0.442 -0.752 2.157", "Si -0.292 -1.596 3.471", "O -1.061 2.600 -1.799", "O 1.261 1.449 -2.173", "O 1.198 0.502 0.063", "O 0.700 -0.860 -3.276", "H -2.130 0.886 0.656", "H -0.775 -2.068 -0.775", "H 1.405 -0.457 2.308", "H -0.639 -3.008 3.162", "H 0.699 -1.614 4.582", "H -1.525 -0.938 3.979", "H -1.168 2.090 -0.956", "H -1.024 3.533 -1.537", "H 0.403 1.979 -2.182", "H 1.104 0.641 -2.755", "H 1.262 1.009 -1.118", "H 1.491 1.195 0.674", "H 0.438 -1.155 -2.366", "H 1.467 -1.402 -3.515"], "intermediate 2": ["O -1.189 1.016 0.412", "Si -0.247 -0.380 0.627", "O -0.069 -1.391 -0.718", "F -1.687 -1.264 1.092", "N 0.445 -0.752 2.170", "Si -0.305 -1.601 3.472", "O -1.052 2.580 -1.803", "O 1.254 1.450 -2.192", "O 1.210 0.500 0.075", "O 0.679 -0.839 -3.264", "H -2.116 0.883 0.659", "H -0.757 -2.070 -0.759", "H 1.406 -0.458 2.332", "H -0.646 -3.013 3.156", "H 0.673 -1.623 4.594", "H -1.543 -0.947 3.971", "H -1.159 2.076 -0.954", "H -1.021 3.516 -1.551", "H 0.389 1.980 -2.186", "H 1.086 0.629 -2.764", "H 1.280 1.038 -1.178", "H 1.496 1.196 0.685", "H 0.431 -1.146 -2.353", "H 1.441 -1.379 -3.525"], "saddle 3": ["O -0.162 0.839 -1.738", "Si 1.062 0.677 -0.583", "O 2.621 1.259 -0.779", "F 0.540 2.212 0.046", "N 0.610 -0.045 1.014", "Si 0.539 0.953 2.473", "O -1.621 -1.194 0.609", "O -0.451 -2.759 -1.140", "O 1.497 -0.880 -1.265", "O -2.732 0.727 -0.809", "H -0.161 0.123 -2.390", "H 2.741 2.166 -0.461", "H 1.146 -0.903 1.180", "H 0.542 0.008 3.619", "H 1.705 1.855 2.609", "H -0.721 1.725 2.500", "H -2.182 -0.512 0.121", "H -0.633 -0.643 0.832", "H 0.312 -2.128 -1.258", "H -1.332 -1.875 -0.081", "H 2.366 -1.214 -1.003", "H -0.863 -2.833 -2.015", "H -2.976 1.507 -0.287", "H -1.845 0.935 -1.195"], "intermediate 3": ["O 1.075 1.314 -0.008", "Si -0.531 1.597 0.376", "O -0.991 1.770 1.968", "F -0.373 3.279 0.132", "N -0.714 -0.334 0.667", "Si -0.002 -1.025 2.178", "O 0.416 -2.141 -1.514", "O -1.503 -0.556 -2.820", "O -1.694 1.443 -0.818", "O 2.631 -0.880 -0.579", "H 1.575 2.114 -0.227", "H -1.018 2.682 2.290", "H -0.354 -0.853 -0.153", "H 0.323 -2.440 1.891", "H 1.221 -0.278 2.517", "H -1.023 -0.937 3.239", "H 0.340 -3.022 -1.119", "H -0.843 -1.155 -2.413", "H -1.722 -0.533 0.663", "H -1.613 0.153 -2.153", "H 2.133 -0.050 -0.387", "H -1.923 2.275 -1.258", "H 3.294 -0.633 -1.241", "H 1.297 -1.789 -1.231"], "saddle 4": ["O -0.855 -0.787 -1.427", "Si 0.277 0.428 -1.561", "O 1.866 0.059 -1.568", "F 0.164 0.641 -3.201", "N 0.391 -0.037 0.800", "Si 0.506 -1.746 1.221", "O -3.091 -0.223 0.165", "O -0.185 1.925 -1.102", "O -1.960 2.140 0.953", "O 3.410 -0.352 0.652", "H -1.202 -1.102 -2.277", "H 2.384 -0.078 -0.741", "H 1.192 0.505 1.133", "H 1.146 -1.936 2.547", "H -0.869 -2.290 1.268", "H 1.304 -2.463 0.204", "H -2.349 -0.483 -0.426", "H 3.969 -1.136 0.536", "H -3.864 -0.160 -0.415", "H -0.776 2.048 -0.317", "H -2.539 2.911 0.861", "H -2.514 1.358 0.706", "H 4.035 0.378 0.783", "H -0.440 0.400 1.207"], "the products' complex": ["O 1.478 -0.440 1.460", "Si -0.001 -0.482 2.122", "O -1.005 0.626 1.470", "F 0.236 -0.149 3.680", "N 1.340 -0.692 -1.248", "Si 1.574 0.835 -2.068", "O -1.586 -2.748 -0.283", "O -1.949 -0.148 -1.075", "O -0.730 -1.927 2.110", "O -0.142 3.126 1.145", "H 1.502 -0.528 0.451", "H -0.671 1.561 1.354", "H 1.999 -1.428 -1.513", "H 1.245 0.799 -3.518", "H 0.711 1.846 -1.415", "H 3.001 1.202 -1.908", "H -1.759 -1.863 -0.691", "H -0.875 -3.139 -0.815", "H 0.396 -1.079 -1.332", "H -1.703 0.227 -0.201", "H 0.440 3.165 0.368", "H -1.040 -2.293 1.233", "H 0.414 3.424 1.883", "H -2.875 0.107 -1.209"]}, "run_times": ["search by a learned potential (OrbMol-v2) plus a model of solvation (24 atoms): 765 s on 32 vCPUs (AMD EPYC).", "convergence of saddles, with the descents to their ends, by B3LYP-D4 in C-PCM water, in PySCF, 6 runs (24 atoms): 341 to 559 s each on 8 vCPUs (AMD EPYC, Intel Xeon).", "relaxation of the lowest candidates by B3LYP-D4 in C-PCM water, in PySCF, 6 runs (24 atoms): 33 to 358 s each on 8 vCPUs (AMD EPYC, Intel Xeon).", "vibrations by B3LYP-D4 in C-PCM water, in PySCF, 9 runs (24 atoms): 493 to 649 s each on 16 vCPUs (AMD EPYC).", "search by a learned potential (OrbMol-v2) plus a model of solvation, 2 runs (12 atoms): 90 to 287 s each on 16 vCPUs (AMD EPYC).", "relaxation of the lowest candidates by B3LYP-D4 in C-PCM water, in PySCF, 5 runs (3 to 12 atoms): 17 to 185 s each on 4 vCPUs (AMD EPYC).", "vibrations by B3LYP-D4 in C-PCM water, in PySCF, 5 runs (3 to 12 atoms): 7 to 370 s each on 4 vCPUs (AMD EPYC, Intel Xeon).", "search by a learned potential (OrbMol-v2) plus a model of solvation, 3 runs (3 to 8 atoms): 10 to 142 s each on 4 vCPUs (AMD EPYC).", "def2-TZVPD single points in PySCF, in four functionals in SMD water, and in ωB97M-V also in C-PCM and a vacuum, 14 runs (3 to 24 atoms): 18 to 646 s each on 4 vCPUs (AMD EPYC)."]}